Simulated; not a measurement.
{"formula": "PbInIO6", "space_group": "P312", "property": "orbital make-up of the electronic states", "method": {"name": "r²SCAN, with Löwdin's projections of the states", "program": "our DFT code", "known_error": "In our tests on 61 crystals, our DFT code and VASP agreed within 0.05 eV on a centre and 1 point on a share nine times in ten, but another choice of orbitals often changes a share by 10 to 60% of itself, and typically moves a centre by 0.1 eV, or by 0.3 for an early metal's d and 0.7 for a metal's p."}, "notes": ["Our DFT code projects the states on free atoms' orbitals, made orthogonal by Löwdin's method, and our own script averages over energy, so counts and shares are approximate.", "A shell's centre is the mean energy of the middle 80% of its filled states, over all its element's atoms, and its marks are the means around their 10% and 90% points. Its count includes its share of the bonds, so a formally empty shell has one too.", "What a shell has below the lowest energy that is counted, as in the 2s bands of N, O and F, is left out, so its count can be short.", "Energies are from the valence-band top, and states are counted down to −12 eV, or −17 for Pb 6s and In 5s. A shell may have gaps between its marks, so its centre is a mean and needn't be a level. Weight in a distant band can pull a mark far out, and the centre too.", "The shares of the highest filled and the lowest empty state are means over any states that are degenerate with them. Those within 0.3 eV can differ, since a flatter band nearby can outweigh that state.", "The rest of the states lies in shells that aren't named, such as most elements' outer s, or in no orbital, as between the atoms.", "These states are calculated without spin–orbit coupling, which would split I 5p, In 5p and Pb 6p.", "The remaining notes are on the crystal's structure and ground state.", "The gap of an oxide of Zn, Cd, In or tetravalent Sn in r²SCAN is often half the real one.", "With spin–orbit coupling a gap in r²SCAN is usually too narrow, so it needn't be nearer the real one than the gap without."], "values": {"filled_shells": {"Pb 6s": {"electrons_per_atom": 1.9, "centre_eV": -5.34, "lower_mark_eV": -7.7, "upper_mark_eV": -0.7}, "Pb 6p": {"electrons_per_atom": 0.8, "centre_eV": -3.62, "lower_mark_eV": -7.1, "upper_mark_eV": -1.8}, "In 5s": {"electrons_per_atom": 0.5, "centre_eV": -5.63, "lower_mark_eV": -8.7, "upper_mark_eV": -4.2}, "In 5p": {"electrons_per_atom": 0.7, "centre_eV": -4.11, "lower_mark_eV": -7.4, "upper_mark_eV": -2.1}, "I 5p": {"electrons_per_atom": 1.5, "centre_eV": -6.48, "lower_mark_eV": -7.3, "upper_mark_eV": -5.2}, "O 2p": {"electrons_per_atom": 4.9, "centre_eV": -2.9, "lower_mark_eV": -6.5, "upper_mark_eV": -1.0}}, "shares_within_0.3_eV_of_the_valence_band_top_percent": {"O 2p": 75, "Pb 6s": 20, "Pb 6p": 1, "the rest": 3}, "shares_within_0.3_eV_of_the_conduction_band_bottom_percent": {"O 2p": 41, "Pb 6p": 18, "In 5s": 9, "Pb 6s": 1, "the rest": 31}, "shares_of_the_highest_filled_state_percent": {"O 2p": 75, "Pb 6s": 22, "the rest": 3}, "shares_of_the_lowest_empty_state_percent": {"O 2p": 37, "Pb 6p": 21, "In 5s": 10, "the rest": 32}}, "structure": {"cell": {"a": 5.431, "c": 5.272}, "sites": [["Pb", "1a", 0, 0, 0], ["In", "1d", "1/3", "2/3", 0.5], ["I", "1f", "2/3", "1/3", 0.5], ["O", "6l", 0.3918, 0.0369, 0.7055]], "relaxed_in": "r²SCAN", "starting_structure": "a calculated one from the Alexandria database"}, "ground_state": {"method": "r²SCAN", "program": "our DFT code", "energy_above_hull_meV_per_atom": 0, "magnetic_order": "none"}, "run_times": {"this_property": ["Our DFT code, r²SCAN single point with density of states (9 atoms, 180 k-points, 1,584-point k-mesh for the density of states): 30 s on 16 vCPUs (Intel Xeon)."]}}